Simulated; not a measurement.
{"fragment": "Si", "formula": "Si", "covered_by": "Si*, 18 in the cell, or 15.6 a nm²", "face": "NiSi₂(111)", "about": "Part of a network of reactions for the thermal atomic layer deposition of NiSi2 on itself. The slab was cut from the crystal at rev-vdW-DF2's lattice (a = 5.437 Å), and is 10.9 Å thick, with its lowest 50% of atoms held and Si outermost. In rev-vdW-DF2 it had the lowest surface energy of 18 endings of 9 low-index faces that aren't polar, each in its smallest cell, at chemical potentials midway between those of the film's equilibria with its two neighbouring solids. In rev-vdW-DF2's tests of this slab with Cl, CO and an adatom, a finer k-mesh than the energies' moved an energy of adsorption by up to 0.02 eV (2.5%), a wider cell (where the site was the same) by 0.009 eV (1.1%), and more held layers by 0.01 eV (1.2%), where the percentages are of those energies' mean size.", "method": "Plane-wave PAW DFT in our DFT code. rev-vdW-DF2 made the structures and vibrations, from starts that learned potentials proposed, and r²SCAN+rVV10, optB88-vdW and RPBE are single points on those structures. optB88-vdW is close kin to rev-vdW-DF2, so their agreement shows little. RPBE has no dispersion, so it binds large fragments too weakly, to the slab and to each other. A star marks what is adsorbed. Energies are electronic, with no zero-point energy unless they say so. PET-MAD ran with D3 dispersion. The slab is Ni36Si72, with its lowest 54 atoms held, in a cell of 1.15 nm² by 27.5 Å, with a dipole correction. Its k-mesh is 2×2 shifted for structures and 3×3 shifted for energies, which are extrapolated from a Gaussian smearing of 0.2 eV. Each energy had a search for lower electronic states. rev-vdW-DF2's also tested for a magnet, and the other methods have spin only where it found one. In a bond or a structure the slab's atoms are marked (s) and the layer's (l), and z is from the slab's highest atom under the layer alone. Atoms count as bonded within 1.22 times the sum of their covalent radii plus 0.1 Å, and hollows of different stacking aren't told apart. Wavenumbers are with the slab held still, so by the reduced mass the stretch of a bond to one of its atoms is too low, by up to about half where that atom is much the lighter. The layer is held still too, so the stretch of a heavy atom's bond to one of its light atoms can be several times too low. The layer serves as the surface. Its atoms stay near their places in the lowest arrangement found in which all touch the slab, and none of the slab's moves by over about 1.8 Å. Each energy is taken against that layer alone. Whatever the equation names is added to the whole layer. Whether such a layer would form, or last at a process's temperature, isn't tested here.", "the_layer_alone_in_rev-vdW-DF2": {"copies_by_their_bonds": {"Si to 1 Ni and 3 Si": 9, "Si to 1 Si": 9}, "contacts_of_bonding_length_between_copies": {"Si–Si": 27}}, "known_errors": ["Against 9 binding energies of H, O and small molecules on Ru, Rh and Ir, derived from measurements, the mean absolute error was 0.33 eV (29% of the mean size) in rev-vdW-DF2, 0.49 (43%) in r²SCAN+rVV10, 0.33 (29%) in optB88-vdW and 0.29 (25%) in RPBE. In rev-vdW-DF2, all of them were too strong. RPBE's error is mostly that of NH₃ and two alkanes, which it binds too weakly or not at all. In rev-vdW-DF2, 7 differences between them of over 0.2 eV (0.61 on average) were 25% off, and 100% had the right sign. So rev-vdW-DF2 missed our pass mark (0.2 eV and 25%, with differences under 50% off and 85% right in sign). Trends between faces are barely tested. No measured case had a halogen, a precursor or a large ligand, or was on Mo or a compound.", "No measured case had B, Si, P, a bare cluster or a C–C scission, and the error in an energy of formation grows with each atom.", "That check is of clean faces. Among spectators only two values were checked, water's binding among O on Ru and CO's barrier to burning among O on Rh (with 0.44 of a layer, against the measured 0.5), and the mean absolute error was 0.18 eV (20% of the mean size) in rev-vdW-DF2, 0.33 (37%) in r²SCAN+rVV10, 0.18 (21%) in optB88-vdW and 0.27 (30%) in RPBE. These are too few for a pass.", "A lower arrangement may exist. A fragment that is no step's reactant has seldom had such a start.", "Of 161 random states and tops on covered faces, a search twice as long from another seed found one lower by over 0.1 eV for 29 (18%), by 1.12 eV at most, and only a higher one for 25. It found one for 1 of the 2 that had none.", "In 14 random cases with no spin in the narrower cells, VASP's r²SCAN+rVV10 gave the saddles' heights over their two ends within 0.008 eV of this program's on average (1.0% of their mean size), and 0.04 eV at worst."], "search": "The learned potential PET-MAD relaxed 32 starts. Another learned potential relaxed the lowest again, with more starts. DFT relaxed 2 of the proposed structures.", "reaction": "SiH4(g) → Si* + 2 H2(g)", "its_energy_eV": {"covered": {"rev-vdW-DF2": 0.73, "r²SCAN+rVV10": 1.08, "optB88-vdW": 0.64, "RPBE": 0.96, "range": "0.44 eV, 52% of their mean size (0.44 eV without RPBE)", "signs": "agree"}, "clean": {"rev-vdW-DF2": -0.13, "r²SCAN+rVV10": 0.02, "optB88-vdW": -0.09, "RPBE": 0.02}}, "rise_from_the_clean_face_eV": {"rev-vdW-DF2": 0.86, "r²SCAN+rVV10": 1.07, "optB88-vdW": 0.72, "RPBE": 0.94, "range": "0.35 eV, 39% of their mean size (0.35 eV without RPBE)", "signs": "agree"}, "in_rev-vdW-DF2": {"bonded": "Si to 3 Si", "bonded_on_the_clean_face": "Si to 1 Ni and 3 Si", "bonds_to_the_slab_Å": {"Si1–Si(l)": [2.48, 2.48, 2.51]}, "bader_charge_e": 0.14, "work_function_eV": {"the_layer_alone": 4.77, "with_it": 4.68}, "wavenumbers_cm-1": "194 199 251", "structure_Å": "Si1 0.00 0.00 4.52; Si(l) -1.48 0.85 2.68; Si(l) 0.33 -1.97 3.06; Si(l) 1.87 0.70 3.06"}, "doubts": ["Some of these results are doubtful; see the notes after them."], "notes_on_the_results": {"doubts": ["Si* moves distant atoms of the slab or the layer by up to 0.75 Å, so its energy may include a change of the face itself."]}, "run_times": ["a search for a fragment's layers with the learned potential PET-MAD (129 atoms): 3,088 s on 16 vCPUs (AMD EPYC).", "anneals by molecular dynamics, and relaxations with a learned potential, and not DFT (126 atoms): 99 s on one shared H100.", "relaxations with a learned potential, and not DFT, 2 runs (126 to 127 atoms): 1 to 4 s each on one shared H100.", "rev-vdW-DF2 relaxation of a slab in our DFT code, 4 runs (126 to 127 atoms): 80 to 268 s each on 16 vCPUs (AMD EPYC, Intel Xeon).", "rev-vdW-DF2 single point on a slab in our DFT code, with a search for lower electronic states, 3 runs (126 to 127 atoms): 58 to 525 s each on 16 vCPUs (AMD EPYC).", "a search for a fragment's poses with the learned potential PET-MAD (127 atoms): 102 s on 16 vCPUs (Intel Xeon).", "r²SCAN+rVV10 single point on a slab in our DFT code, with a search for lower electronic states, 2 runs (126 to 127 atoms): 203 to 252 s each on 16 vCPUs (AMD EPYC, Intel Xeon).", "optB88-vdW single point on a slab in our DFT code, with a search for lower electronic states, 2 runs (126 to 127 atoms): 64 to 95 s each on 16 vCPUs (AMD EPYC).", "RPBE single point on a slab in our DFT code, with a search for lower electronic states, 2 runs (126 to 127 atoms): 45 to 57 s each on 16 vCPUs (AMD EPYC, Intel Xeon).", "rev-vdW-DF2 force constants of an adsorbate by finite differences in our DFT code (127 atoms): 172 s on 16 vCPUs (Intel Xeon)."]}